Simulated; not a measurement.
{"material": "amorphous Zn₄₆Ga₃₂Sn₂₂ oxide", "family": "amorphous oxide semiconductors", "design": {"base": "Zn", "second": "Sn", "second_percent": 22, "third": "Ga", "third_percent": 32, "fourth": null, "fourth_percent": 0}, "nominal_atomic_percent": {"Ga": 13.45, "O": 57.98, "Sn": 9.24, "Zn": 19.33}, "method": "One cell of this glass, which learned potentials quenched from the melt and DFT then relaxed. One cell's values scatter about the glass's. Springs kept the hot anions from pairing. So fast a quench leaves more disorder than a real glass has, and the composition may really crystallise or unmix. VASP then calculated the cells in r²SCAN+rVV10 at one k-point, without spin. A cell counts as relaxed if no force is over 0.15 eV/Å. A learned potential proposes how the ions follow a strain or a field, and directions in which it slides are pinned. That can leave one cell's modulus a fifth too high. The moduli are Voigt's averages, an upper bound. Neighbours are counted within 1.32 times the cation's usual distance to its three nearest anions, and their means are over the cations. The mean bond length averages each kind of bond's median. The formation energy is from the elements' crystals and molecules, whose runs had their own cutoff and k-meshes, with no correction. The electrons' responses are plain r²SCAN's. ε∞ is from our DFT code, by perturbation theory on a 3×3×3 mesh, with the cells as VASP had relaxed them. The ions' part of κ is VASP's, with Born charges from a finite field at one k-point. The spectrum is VASP's, of independent electrons on a 3×3×3 mesh, with the empty bands raised by HSE06's shift. Tauc's line is fitted where α is 30,000 to 200,000 per cm, and no gap is given where it ends well below the cells' lowest transitions. The index is at 633 nm, from our DFT code's ε∞, with that spectrum's dispersion.", "check_against_measurements": {"summary": "Against measurements on dense films and bulk glasses of oxides and oxynitrides, this method's mean error, and its root-mean-square error in a change, were: density 1% low and 5% (45 cases); Young's modulus 18% low and 21% (29 cases); index 1% high and 3% (34 cases); dielectric constant κ 3% low and 37% (76 cases); Tauc gap 13% low and 23% (31 cases, and 1 with no value). Over amorphous materials of all sorts, they were 1% high and 2% for 50 bond lengths, and 1% high and 13% for 53 coordination numbers. No formation energy or thermal conductivity was compared. Those cases had ε∞ from VASP's finite field at one k-point, so the index and κ with our DFT code's ε∞ haven't been compared with measurements.", "properties": {"density": {"bar": "met", "least_change_taken_as_resolved": "12%"}, "Young's modulus": {"bar": "missed, with an error in a change of 21% (23% among films), against a bar of 11% and 64% for predicting no change", "least_change_taken_as_resolved": "26%"}, "refractive index": {"bar": "missed, with an error in a change of 4.1% among films, against a bar of 3.5% and 19% for predicting no change", "least_change_taken_as_resolved": "7%"}, "dielectric constant κ": {"bar": "missed, with an error in a change of 37% (45% among films), against a bar of 15% and 90% for predicting no change", "least_change_taken_as_resolved": "57%"}, "mean bond length": {"bar": "missed, with an error in a change of 2.7% among films, against a bar of 2% and 22% for predicting no change", "least_change_taken_as_resolved": "4%"}, "mean coordination number": {"bar": "missed, with an error in a change of 13% (15% among films), against a bar of 10% and 69% for predicting no change", "least_change_taken_as_resolved": "17%"}}}, "atoms_in_the_cell": {"Ga": 14, "O": 59, "Sn": 9, "Zn": 20}, "density_g_per_cm3": 6.042, "youngs_modulus_gpa": 115.314, "mean_coordination": 4.884, "mean_bond_length_angstrom": 1.995, "formation_energy_ev_per_atom": -1.772, "static_dielectric_constant": 18.714, "refractive_index": 2.092, "bulk_modulus_gpa": 117.054, "shear_modulus_gpa": 43.163, "electronic_dielectric_constant": 4.178, "hse06_gap_between_levels_at_gamma_ev": 2.46, "failures": [], "structure_from_the_learned_potential": {"cubic_cell_side_angstrom": 10.589, "positions_angstrom": {"Ga": [[5.546, 1.612, 0.424], [10.021, 2.893, 2.865], [4.478, 6.717, 1.463], [3.063, 5.259, 7.571], [2.123, 3.351, 4.56], [6.895, 7.508, 3.969], [4.847, 9.434, 0.51], [10.268, 0.256, 1.99], [8.014, 0.412, 10.228], [5.566, 7.734, 6.568], [2.475, 7.942, 5.848], [9.479, 1.385, 7.849], [6.331, 4.086, 2.099], [9.62, 0.241, 5.215]], "O": [[1.95, 0.556, 8.79], [0.712, 7.194, 5.339], [8.323, 7.104, 0.736], [3.807, 7.195, 7.037], [0.182, 1.034, 6.443], [5.05, 2.72, 1.889], [1.251, 10.479, 1.183], [5.301, 1.248, 7.173], [8.932, 9.967, 0.991], [1.239, 2.137, 3.233], [9.145, 10.404, 8.805], [5.583, 5.147, 0.709], [6.222, 10.503, 10.0], [0.094, 7.542, 2.348], [9.29, 5.739, 6.617], [3.995, 0.588, 0.447], [3.242, 4.337, 3.467], [6.94, 3.677, 6.756], [6.344, 6.407, 5.498], [8.1, 2.068, 9.256], [0.297, 9.991, 3.88], [8.705, 6.463, 3.771], [0.953, 7.966, 10.337], [5.527, 7.608, 0.136], [2.399, 3.059, 0.573], [5.205, 2.766, 9.635], [3.62, 8.448, 1.73], [1.37, 8.535, 7.523], [3.878, 9.143, 9.396], [5.648, 6.45, 2.947], [7.931, 4.754, 9.291], [6.061, 3.947, 3.989], [6.22, 6.609, 8.252], [0.889, 4.139, 5.554], [8.093, 8.925, 3.539], [6.315, 9.245, 7.352], [3.222, 2.014, 5.156], [6.395, 1.139, 4.22], [9.066, 7.67, 8.648], [4.019, 4.542, 6.176], [10.479, 5.082, 0.202], [1.216, 5.78, 7.982], [8.228, 1.172, 6.241], [10.436, 2.835, 8.74], [0.184, 4.649, 2.855], [9.073, 0.968, 3.384], [8.151, 4.272, 1.572], [5.799, 9.602, 2.147], [5.675, 8.823, 4.87], [2.842, 9.743, 5.662], [3.487, 5.637, 9.324], [3.426, 7.197, 4.387], [2.564, 3.41, 7.992], [9.306, 9.042, 5.937], [3.497, 0.411, 3.123], [2.726, 6.086, 1.171], [10.016, 2.188, 1.131], [7.278, 1.438, 1.19], [8.982, 3.432, 4.303]], "Sn": [[6.962, 6.276, 10.115], [10.483, 7.207, 7.299], [9.498, 5.909, 1.862], [7.373, 0.021, 2.639], [7.358, 2.732, 5.115], [9.187, 3.528, 10.316], [2.562, 1.312, 1.602], [4.597, 5.519, 4.529], [9.959, 8.151, 4.135]], "Zn": [[1.943, 4.553, 1.956], [1.787, 2.303, 9.391], [6.076, 10.55, 5.839], [9.913, 5.094, 4.891], [4.966, 10.422, 8.436], [1.65, 10.479, 7.053], [9.628, 8.384, 10.417], [4.349, 7.339, 9.018], [8.2, 9.117, 7.663], [3.864, 2.501, 6.915], [7.497, 5.473, 7.211], [1.512, 6.08, 9.996], [1.903, 9.395, 9.496], [2.055, 0.402, 4.436], [1.783, 7.994, 1.56], [0.612, 3.952, 7.382], [4.24, 9.08, 3.529], [4.623, 2.01, 3.687], [4.064, 4.098, 10.354], [6.461, 2.641, 8.256]]}}, "structure_relaxed_by_dft": {"cubic_cell_side_angstrom": 10.569, "positions_angstrom": {"Ga": [[5.537, 1.616, 0.41], [9.983, 2.877, 2.873], [4.468, 6.701, 1.452], [3.048, 5.268, 7.553], [2.112, 3.329, 4.572], [6.887, 7.476, 3.957], [4.841, 9.417, 0.51], [10.253, 0.275, 1.964], [8.008, 0.412, 10.218], [5.559, 7.692, 6.565], [2.467, 7.918, 5.827], [9.48, 1.38, 7.834], [6.324, 4.083, 2.09], [9.621, 0.235, 5.213]], "O": [[2.008, 0.578, 8.761], [0.711, 7.175, 5.316], [8.301, 7.087, 0.746], [3.785, 7.16, 7.022], [0.218, 1.031, 6.429], [5.017, 2.736, 1.862], [1.264, 10.439, 1.174], [5.287, 1.253, 7.144], [8.905, 9.939, 1.007], [1.229, 2.121, 3.23], [9.153, 10.372, 8.801], [5.593, 5.137, 0.684], [6.218, 10.482, 9.98], [0.09, 7.536, 2.333], [9.29, 5.726, 6.615], [3.988, 0.585, 0.436], [3.246, 4.296, 3.463], [6.933, 3.671, 6.743], [6.344, 6.366, 5.483], [8.086, 2.061, 9.25], [0.313, 9.963, 3.881], [8.687, 6.449, 3.761], [0.941, 7.958, 10.302], [5.529, 7.603, 0.134], [2.38, 3.055, 0.579], [5.179, 2.758, 9.592], [3.611, 8.438, 1.727], [1.367, 8.555, 7.484], [3.865, 9.124, 9.374], [5.649, 6.404, 2.931], [7.917, 4.738, 9.271], [6.033, 3.897, 3.984], [6.204, 6.594, 8.22], [0.884, 4.141, 5.552], [8.08, 8.917, 3.558], [6.272, 9.231, 7.343], [3.207, 1.988, 5.172], [6.381, 1.12, 4.218], [9.008, 7.651, 8.639], [4.012, 4.522, 6.164], [10.458, 5.075, 0.196], [1.203, 5.809, 7.968], [8.239, 1.17, 6.249], [10.417, 2.835, 8.728], [0.179, 4.638, 2.854], [9.066, 0.977, 3.386], [8.156, 4.249, 1.574], [5.795, 9.569, 2.154], [5.659, 8.774, 4.86], [2.896, 9.712, 5.617], [3.482, 5.628, 9.316], [3.418, 7.155, 4.365], [2.539, 3.431, 7.979], [9.297, 8.999, 5.949], [3.504, 0.428, 3.117], [2.712, 6.075, 1.175], [10.001, 2.168, 1.124], [7.262, 1.45, 1.208], [8.955, 3.435, 4.314]], "Sn": [[6.957, 6.276, 10.077], [10.443, 7.235, 7.282], [9.486, 5.898, 1.857], [7.359, 0.021, 2.645], [7.344, 2.705, 5.119], [9.171, 3.519, 10.297], [2.564, 1.308, 1.596], [4.59, 5.486, 4.519], [9.942, 8.136, 4.123]], "Zn": [[1.94, 4.542, 1.967], [1.778, 2.32, 9.373], [5.963, 10.508, 5.807], [9.902, 5.098, 4.876], [4.934, 10.423, 8.426], [1.721, 10.49, 7.018], [9.601, 8.368, 10.399], [4.338, 7.327, 9.009], [8.146, 9.118, 7.663], [3.85, 2.51, 6.932], [7.494, 5.458, 7.188], [1.515, 6.069, 9.98], [1.894, 9.385, 9.453], [2.047, 0.4, 4.422], [1.773, 8.008, 1.542], [0.575, 3.995, 7.382], [4.219, 9.065, 3.528], [4.614, 2.049, 3.691], [4.05, 4.089, 10.346], [6.459, 2.634, 8.238]]}}, "run_times": ["r²SCAN response to a field in our DFT code, 4 runs (98 to 102 atoms): 26 to 32 s each on one H100."]}